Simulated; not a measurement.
{"formula": "TiTaSbO6", "space_group": "P-31c", "property": "relaxed structure and formation energy", "method": {"name": "r²SCAN", "program": "dft", "known_error": "On oxides and halides in our tests, it missed measured formation enthalpies by 0.07 eV per atom and volumes by 1% on average. Its competing phases and elements may have used any of our builds. Put on one zero, their energies agreed within 0.13 meV per atom in nine of ten, but about one magnetic run in fifty ended in another state."}, "notes": ["A learned potential took the relaxation's first steps, and DFT finished it. No distortion of lower symmetry was looked for, except any that an order of spins or orbitals brings, so the crystal may be unstable against one.", "The values with spin–orbit coupling rest on a further run, with no atom moved. All the others leave it out.", "The hull is built from a list of measured and predicted phases of these elements, in the same method. Most of those were relaxed by a learned potential and then loosely by DFT, which in a few left the potential's cell as it was.", "In our tests the cohesive energies of 22 transition metals missed by 0.4 eV per atom on average, and a compound carries its elements' errors in proportion.", "Through its 6 O, Ti shares edges with 3 Ta, and corners with 6 Sb. Through its 6 O, Ta shares edges with 3 Ti, and corners with 6 Sb. Through its 6 O, Sb shares corners with 6 Ti and 6 Ta.", "The gap in r²SCAN is typically 20 to 30% too narrow, by our tests."], "values": {"formation_energy_eV_per_atom": -2.617, "energy_above_hull_meV_per_atom": 107, "cohesive_energy_eV_per_atom": 6.2, "band_gap_eV": 1.11, "gap_is_direct": false, "least_direct_gap_eV": 1.4, "density_g_per_cm3": 6.61, "volume_Å3_per_atom": 12.46, "magnetic_order": "none", "formation_energy_with_spin_orbit_eV_per_atom": -2.61, "band_gap_with_spin_orbit_eV": 1.09, "least_direct_gap_with_spin_orbit_eV": 1.35, "dimensions_of_bonding": 3, "is_polar": false, "nearest_neighbours_Å": {"Ti–O": 1.96, "Ta–O": 1.99, "Sb–O": 2.31}, "neighbours": {"Ti": "6 O at 1.96 Å [TiO₆ octahedron, angles 82 to 93°]", "Ta": "6 O at 1.99 Å [TaO₆ octahedron, angles 81 to 94°]", "Sb": "6 O at 2.31 Å [SbO₆ octahedron]", "O": "1 Ti at 1.96 Å, 1 Ta at 1.99 Å (Ti–O–Ta 99°) and 1 Sb at 2.31 Å"}, "shortest_distances_of_other_pairs_Å": {"Ti–Ta": 3.0, "Ti–Sb": 3.84, "Ta–Sb": 3.84}, "lowest_mixture_of_other_formulas": [{"formula": "TaSbO4", "space_group": "Pnna", "share_of_atoms": 0.667, "formation_energy_eV_per_atom": -2.422, "structure_is_from": "the Materials Project"}, {"formula": "TiO2", "space_group": "I4_1/amd", "share_of_atoms": 0.333, "formation_energy_eV_per_atom": -3.326, "structure_is_from": "the Materials Project"}], "energy_above_that_mixture_meV_per_atom": 107}, "structure": {"cell": {"a": 5.19, "c": 9.611}, "sites": [["Ti", "2c", "1/3", "2/3", 0.25], ["Ta", "2d", "2/3", "1/3", 0.25], ["Sb", "2b", 0, 0, 0], ["O", "12i", 0.0031, 0.3647, 0.1384]], "relaxed_in": "r²SCAN", "before_relaxation": {"source": "a calculated one from the Alexandria database", "space_group": "P-31c", "cell": {"a": 5.231, "c": 9.705}, "sites": [["Ti", "2c", "1/3", "2/3", 0.25], ["Ta", "2d", "2/3", "1/3", 0.25], ["Sb", "2b", 0, 0, 0], ["O", "12i", 0.0029, 0.3634, 0.1386]]}}, "notes_on_the_results": {"notes": ["The formation energy is relative to ω-Ti (lower in r²SCAN than its usual form), bcc Ta, rhombohedral Sb and O₂ molecules.", "Another structure of this formula, one from the Materials Project in space group P-1, lies 99 meV per atom below the crystal. That structure has a formation energy of −2.716 eV per atom and 12.3 Å³ per atom, and is listed with 18 atoms in its primitive cell. On its own mesh of k-points, that structure's gap is 2.8 eV in r²SCAN.", "The TiO₂ in the mixture lies 14 meV per atom below its usual form, which is in space group P4_2/mnm (COD 9001681).", "No lower state came from starting with parallel or opposed spins.", "The band gap is indirect, from Γ to M. The least direct gap lies at Γ."]}, "run_times": {"relaxation_and_ground_state": ["The learned potential PET-MAD, first guess at the structure, which DFT may not use (18 atoms): 17 s on 4 vCPUs (AMD EPYC).", "r²SCAN single point, 5 runs (18 atoms): from 8 s (32 k-points, light settings) to 15 s (196 k-points) on 4 vCPUs (AMD EPYC), summing to 57 s.", "r²SCAN relaxation (18 atoms, 108 k-points, 5 steps): 7 s on 16 vCPUs (AMD EPYC).", "r²SCAN single point with band energies (18 atoms, 48 k-points, bands at 52 k-points): 7 s on 16 vCPUs (AMD EPYC).", "r²SCAN single point with band energies (18 atoms, 48 k-points, bands at 9 k-points): 10 s on 4 vCPUs (AMD EPYC).", "r²SCAN+SOC single point with band energies (18 atoms, 32 k-points, bands at 10 k-points): 8 s on 16 vCPUs (AMD EPYC).", "Together these used 11 vCPU-minutes."]}}